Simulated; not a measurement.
{"formula": "NiPt", "space_group": "Pmmn", "property": "optical response and colour of a metal", "method": {"name": "r²SCAN", "program": "dft", "known_error": "In our tests on 21 metals, its reflectance near 633 nm missed the measured one by 4 percentage points in the median, but by 19 to 28 in copper, TiN and AuAl₂, and in an earlier test by 38 in VN."}, "notes": ["The spectrum is that of independent particles, without local fields or spin–orbit coupling. The free electrons' damping isn't calculated, but taken as 0.1 eV. The transitions between bands are smeared by 0.1 eV, and their lifetimes, which would smooth peaks and dips, are left out.", "A reflectance is a flat surface's at normal incidence, and the colour is that of its mirror reflection in daylight. They and ε are means over polarisations. The film is free-standing and has that mean ε, and the sunlight is AM1.5G. The sphere is far smaller than the wavelength, and a value for a range is a mean over photon energy.", "These are the figures of the magnetic order that is given, and can change much with that order. The plasma energy and colour can be far off if the moments are false.", "The lowest plasmon is taken as the first energy at which ε₁ rises through zero with an ε₂ under 2, or under 5 if that zero is sharp.", "The remaining notes are on the crystal's structure and ground state.", "r²SCAN can give a metal moments that are too large, or that the real one lacks, and can choose the wrong order."], "caution": "The crystal's structure or ground state is in some doubt; see the notes after the results.", "values": {"unscreened_plasma_energy_of_free_electrons_eV": 6.76, "least_unscreened_plasma_energy_over_polarisations_eV": 6.61, "polarisation_of_plasmon_and_onset": "none, as they are those of the mean ε", "lowest_plasmon_eV": null, "interband_onset_eV": null, "reflectance_percent": {"450 nm": 67, "550 nm": 71, "633 nm": 71, "650 nm": 71}, "permittivity_at_633_nm": {"ε1": -16, "ε2": 26}, "interband_ε2": {"0.5 eV": 65, "0.75 eV": 50, "1 eV": 44, "1.25 eV": 39, "1.5 eV": 34, "2 eV": 24, "3 eV": 12, "5 eV": 5.2}, "plasmonic_quality_−ε1/ε2_at_633_nm": 0.63, "colour_CIELAB": {"L*": 87, "a*": 0, "b*": 3, "C*": 3}, "sunlight_absorbed_by_an_opaque_piece_percent": 26, "daylight_through_a_10_nm_film_percent": 18, "width_of_hyperbolic_range_eV": 0.0, "absorption_of_a_small_sphere_in_water_um2_per_um3": {"400 to 700 nm": 13, "700 to 1350 nm": 3.0}, "mean_interband_ε2_from_800_to_2500_nm": 45}, "structure": {"origin_choice": 2, "cell": {"a": 2.694, "b": 3.711, "c": 5.286}, "sites": [["Ni", "2a", 0.25, 0.25, 0.1226], ["Pt", "2a", 0.25, 0.25, 0.645]], "relaxed_in": "r²SCAN", "starting_structure": "a calculated one from the Alexandria database"}, "ground_state": {"method": "r²SCAN", "program": "dft", "energy_above_hull_meV_per_atom": 60, "magnetic_order": "ferromagnetic"}, "notes_on_the_results": {"notes": ["The free electrons' plasma energy is 6.76 eV (7.1 along a, 6.6 along b and 6.6 along c). The mean ε₁ first rises through zero at 6.91 eV, but with an ε₂ of 4.1 that is too damped to count as a plasmon. With such a loss a zero counts only if its width is under a fifth of its energy, and this one's width is more than that energy. The mean ε has no plasmon up to 24 eV.", "The mean ε₂ of the transitions between bands is already over 1 at 0.3 eV, the lowest energy that is looked at, so no onset is given.", "The absorption of a small sphere of it in water has no strong, clear peak between 0.5 and 5 eV, but rises to 100 μm² per μm³ by 5 eV. The sphere's plasmon needs ε₁ near −3.5 and a small ε₂.", "From 7.26 eV to 8 eV, the highest that is looked at, ε₁ is negative for one polarisation and positive for another, and that is the widest of several such stretches. But to count as hyperbolic it has to be larger in size than ε₂ in both, and no such range is 0.05 eV wide. Within that stretch it comes nearest at 7.72 eV, where ε is −0.50 + 3.7i along a, 0.38 + 3.6i along b and 0.21 + 3.7i along c.", "The remaining notes are on the crystal's structure and ground state.", "The crystal lies 60 meV per atom above another structure of this formula, one from the Materials Project in space group P4/mmm."]}, "run_times": {"this_property": ["r²SCAN single point with independent-particle optics (4 atoms, 4,180 k-points, 38 empty bands, spin-polarised): 9.2 min on 16 vCPUs (AMD EPYC)."]}}